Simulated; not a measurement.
{"formula": "Ca3Ag2", "space_group": "P4/mbm", "property": "Bader charges", "method": {"name": "r²SCAN, with Bader's analysis of the density", "program": "our DFT code", "known_error": "In our tests on over 100 crystals, our DFT code's and VASP's mean charges of an element differed by 0.01 e in the median, and by about 0.3 e at most, in perchlorates, where our DFT code's match a calculation with all the electrons."}, "notes": ["Sites are numbered by element in the order of the structure's list, and are given only where an element's atoms differ by 0.05 e or more.", "A Bader charge is not an oxidation state: in a salt it's usually smaller, and in an alloy it also counts how the atoms share the space.", "Our own script averages the atoms' charges, and gives any maximum of the density on a bond between two like atoms of a non-metal or metalloid to those atoms.", "Electrons between the atoms, as in an electride, count as an atom's unless the density has a maximum there."], "structure": {"cell": {"a": 8.144, "c": 4.342}, "sites": [["Ca", "2a", 0, 0, 0], ["Ca", "4h", 0.1645, 0.6645, 0.5], ["Ag", "4g", 0.3742, 0.8742, 0]], "relaxed_in": "r²SCAN", "starting_structure": "a calculated one from the Open Quantum Materials Database"}, "values": {"mean_charges_e": {"Ca": 1.17, "Ag": -1.75}, "charges_of_unlike_sites_e": {"Ca1": 0.89, "Ca2": 1.31}, "mean_basin_volumes_Å3": {"Ca": 19.4, "Ag": 42.9}}, "ground_state": {"method": "r²SCAN", "program": "our DFT code", "energy_above_hull_meV_per_atom": 2, "magnetic_order": "none"}, "run_times": {"this_property": ["Our DFT code, r²SCAN single point with Bader charges (10 atoms, 300 k-points): 28 s on 4 vCPUs (AMD EPYC)."]}}